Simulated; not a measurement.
{"formula": "RbVP2O7", "space_group": "P2_1/c", "property": "band gap", "method": {"name": "HSE06, without phonons or spin–orbit coupling", "program": "dft", "known_error": "In our tests on seven magnetic oxides of Ti or V, HSE06's gap was 0.9 to 2.2 eV wider than the measured one."}, "notes": ["Excitations within a partly filled d shell can absorb light far below this gap.", "Coordinates of k are in the reciprocal axes of the conventional cell.", "The remaining notes are on the crystal's structure and ground state.", "r²SCAN+U can choose the wrong magnetic order, or give one to a crystal that really has none."], "caution": "The crystal's structure or ground state is in some doubt; see the notes after the results.", "values": {"band_gap_eV": 3.2, "gap_type": "direct", "valence_top_at": "Γ", "conduction_bottom_at": "Γ", "least_direct_gap_eV": 3.2, "sizes_of_the_largest_moments_within_atomic_spheres_μB": {"V": 1.54}}, "structure": {"cell": {"a": 7.523, "b": 10.074, "c": 8.27, "beta": 105.79}, "sites": [["Rb", "4e", 0.1839, 0.1846, 0.0494], ["V", "4e", 0.2376, 0.6002, 0.2606], ["P", "4e", 0.1355, 0.5966, 0.8322], ["P", "4e", 0.438, 0.6338, 0.6885], ["O", "4e", 0.0004, 0.5, 0.2751], ["O", "4e", 0.0906, 0.7376, 0.764], ["O", "4e", 0.1484, 0.5889, 0.0164], ["O", "4e", 0.3219, 0.6036, 0.5119], ["O", "4e", 0.3356, 0.5577, 0.811], ["O", "4e", 0.3691, 0.0743, 0.7704], ["O", "4e", 0.4503, 0.7206, 0.237]], "relaxed_in": "r²SCAN+U (U = 1 eV on V)", "starting_structure": "a measured one from the Crystallography Open Database"}, "ground_state": {"method": "r²SCAN+U", "program": "dft", "energy_above_hull_meV_per_atom": 0, "band_gap_eV": 1.5, "magnetic_order": "ferromagnetic", "kind_of_order_is_decided_in_this_method": false}, "notes_on_the_results": {"notes": ["Both edges belong to the majority spin.", "The valence bands are as high at a point near k = (0.33, 0, −0.33), to within 0.01 eV.", "The remaining notes are on the crystal's structure and ground state.", "The magnetic order is undecided, since the lowest states are too close to rank with confidence.", "The gap depends on the order: in r²SCAN+U and on the same k-points, another state, with opposed spins and no net moment, has a gap that is 0.06 eV wider."]}, "run_times": {"this_property": ["HSE06 single point with band energies (44 atoms, 12 k-points, bands at 8 k-points, spin-polarised): 1.7 min on 32 vCPUs (Intel Xeon)."]}}